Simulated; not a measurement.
{"formula": "Ba4Ti3O10", "space_group": "Fmm2", "property": "point defect", "of": {"defect": "Ti vacancy", "site": ["Ti", "8c", 0, 0.1374, 0.4879]}, "method": {"name": "HSE06 supercell at one k-point, with the atoms held where r²SCAN left them after a search in PBEsol, and corrected for its size", "program": "VASP 6.6.1, with our DFT code for the band gap and the permittivities, and pydefect 0.10.1 for the correction", "known_error": "This sort of defect wasn't checked systematically, but donors' levels deeper than 0.1 eV were 0.3 eV from measured ones on average, and anion vacancies' 0.5 eV; it binds localised holes less deeply than our study in r²SCAN, by up to 2 eV in the widest gaps."}, "notes": ["At a charge of −2 or above, the vacancy's holes can bond the anions around it in many ways. So further starting structures brought those anions together, or moved one towards the empty site. The most promising new structures, if any, were also relaxed in r²SCAN, and count where it finds them clearly lower. A still lower one isn't ruled out.", "Only the nearest neighbours are listed, so longer bonds may be left out.", "In such a compound of Ti, HSE06's gap may be too wide as well as too narrow, and the levels' depths err with it.", "The remaining notes are on the crystal's structure and ground state.", "The gap in r²SCAN is typically 20 to 30% too narrow, by our tests."], "caution": "Some of these results are doubtful; see the notes after them.", "structure": {"cell": {"a": 5.701, "b": 29.168, "c": 5.722}, "sites": [["Ba", "8c", 0, 0.0677, 0], ["Ba", "8c", 0, 0.2016, 0.0016], ["Ti", "4a", 0, 0, 0.4855], ["Ti", "8c", 0, 0.1374, 0.4879], ["O", "8c", 0, 0.068, 0.5158], ["O", "8c", 0, 0.2036, 0.5152], ["O", "8d", 0.244, 0, 0.2691], ["O", "16e", 0.2446, 0.1369, 0.2669]], "relaxed_in": "r²SCAN", "starting_structure": "a calculated one from the Materials Project"}, "values": {"host_band_gap_eV": 3.84, "stable_charges": [2, 0, -2, -4], "further_charges_may_be_stable": true, "transition_levels": [{"charges": "+2/0", "above_valence_band_eV": 1.02, "below_conduction_band_eV": 2.82}, {"charges": "0/-2", "above_valence_band_eV": 1.29, "below_conduction_band_eV": 2.55}, {"charges": "-2/-4", "above_valence_band_eV": 1.55, "below_conduction_band_eV": 2.29}]}, "ground_state": {"method": "r²SCAN", "program": "our DFT code", "energy_above_hull_meV_per_atom": 3, "magnetic_order": "none"}, "notes_on_the_results": {"notes": ["Charges from +2 to −4 were calculated, in a supercell of 85 atoms whose images lie 9.0 Å apart. There, at one mean-value k-point, away from Γ, VASP relaxed 66 defect structures with PBEsol, and then, with r²SCAN, the best at each charge that the defect held. A relaxation stops, often at its first step in the second functional, once it is predicted to gain under 4 meV more in the first or 8 meV in the second, and that gain is counted. One that runs out of steps may have up to 50 meV left. The size correction (after Kumagai and Oba) uses a static permittivity of 29 to 44 by axis. Of two sites it is on the one that is lowest at a charge of −4, by 0.03 eV in PBEsol. Its other charges were started only there, and on another site its levels may differ.", "VASP then ran HSE06 on eight of the defect's structures and on the perfect cell, with the atoms held. Those are the states that were stable in r²SCAN or might become so, and the hybrid hasn't tested any other charge. The valence-band top is the perfect cell's highest level, moved by r²SCAN's step from its k-point to the true top, and the gap of 3.8 eV is HSE06's by our DFT code.", "As the Fermi level rises through the gap, the defect's charge goes from +2 to 0, then −2, then −4. (+2/0) lies 1.02 eV above the valence-band top and 2.82 eV below the conduction-band bottom. It takes more than one electron at once (negative U), and there the charge +1 lies 0.27 eV higher. (0/−2) lies 1.29 eV above the valence-band top and 2.55 eV below the conduction-band bottom. It takes more than one electron at once (negative U), and there the charge −1 lies 0.64 eV higher. (−2/−4) lies 1.55 eV above the valence-band top and 2.29 eV below the conduction-band bottom. It takes more than one electron at once, but there the charge −3 lies 0.05 eV higher, so near that a negative U isn't shown.", "Counting from the valence-band top, the study from r²SCAN's energies, in the same gap, has (+2/0) at 0.93 eV; (0/−3) unsettled at 1.25 eV; (−3/−4) at 1.68 eV. That study's energy at a charge of −3 isn't plain r²SCAN's, whose self-interaction tends to spread a carrier. The trapped hole's energy is taken from its orbital, as calculated in the same structure without that carrier.", "At a charge of −4, its 6 nearest O (at first 1.88 to 2.16 Å away) move by 0.2 to 0.4 Å outwards. At a charge of −2, one O atom nearby moves 2.8 Å, and then has 1 O at 1.44 Å. At a charge of 0, one O atom nearby moves 1.7 Å, into the empty site, and then has 2 O at 1.46 to 1.51 Å. At a charge of +2, one O atom nearby moves 1.8 Å, into the empty site, and then has 2 O at 1.40 to 1.50 Å, while one other O atom moves 1.2 Å, and 4 atoms have between them formed 3 O–O bonds of 1.40 to 1.50 Å.", "At a charge of +1, HSE06 leaves a force of 1.7 eV/Å, net of any in the perfect cell, on an atom of a localised state that misses being stable by 0.27 eV, so that state might gain up to some tenths of an eV by relaxing. With self-interaction taken out, the study in r²SCAN traps a hole 1.68 eV from the valence-band top, at a charge of −3. Methods can differ by half an eV or more on such a carrier, even on one structure."]}, "run_times": {"this_property": ["Our DFT code, r²SCAN single point (17 atoms, 40 k-points): 17 s on 4 vCPUs (AMD EPYC).", "Our DFT code, HSE06 single point with band energies (17 atoms, 49 k-points, bands at 4 k-points): 2.2 min on 16 vCPUs (AMD EPYC).", "Our DFT code, r²SCAN single point with band energies (17 atoms, 81 k-points, bands at 4 k-points): 24 s on 4 vCPUs (AMD EPYC).", "Our DFT code, r²SCAN DFPT Γ-point phonons, permittivity and Born charges with their ground state (17 atoms, 60 k-points, further k-points of its own for the field's response): 45 s on 16 vCPUs (AMD EPYC).", "pydefect, finite-size charge corrections, 70 runs: 2 to 11 s each on 4 vCPUs, summing to 3.7 min.", "Its runs, timed or not, include those on the perfect crystal, and the semilocal search for the defect's structures."]}}